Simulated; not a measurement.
{"formula": "InF3", "space_group": "Im-3", "property": "orbital make-up of the electronic states", "method": {"name": "r²SCAN, with Löwdin's projections of the states", "program": "our DFT code", "known_error": "In our tests on 61 crystals, our DFT code and VASP agreed within 0.05 eV on a centre and 1 point on a share nine times in ten, but another choice of orbitals often changes a share by 10 to 60% of itself, and typically moves a centre by 0.1 eV, or by 0.3 for an early metal's d and 0.7 for a metal's p."}, "notes": ["Our DFT code projects the states on free atoms' orbitals, made orthogonal by Löwdin's method, and our own script averages over energy, so counts and shares are approximate.", "A shell's centre is the mean energy of the middle 80% of its filled states, over all its element's atoms, and its marks are the means around their 10% and 90% points. Its count includes its share of the bonds, so a formally empty shell has one too.", "What a shell has below the lowest energy that is counted, as in the 2s bands of N, O and F, is left out, so its count can be short.", "Energies are from the valence-band top, and states are counted down to −12 eV, or −17 for In 5s. A shell may have gaps between its marks, so its centre is a mean and needn't be a level. Weight in a distant band can pull a mark far out, and the centre too.", "The shares of the highest filled and the lowest empty state are means over any states that are degenerate with them. Those within 0.3 eV can differ, since a flatter band nearby can outweigh that state.", "The rest of the states lies in shells that aren't named, such as most elements' outer s, or in no orbital, as between the atoms.", "These states are calculated without spin–orbit coupling, which would split In 5p.", "The remaining notes are on the crystal's structure and ground state.", "The gap of a halide in r²SCAN is typically 25 to 35% too narrow, by our tests."], "structure": {"cell": {"a": 8.01}, "sites": [["In", "8c", 0.25, 0.25, 0.25], ["F", "24g", 0, 0.1986, 0.2932]], "relaxed_in": "r²SCAN", "starting_structure": "a calculated one from the Open Quantum Materials Database"}, "values": {"filled_shells": {"In 5s": {"electrons_per_atom": 0.4, "centre_eV": -3.92, "lower_mark_eV": -4.8, "upper_mark_eV": -2.5}, "In 5p": {"electrons_per_atom": 0.5, "centre_eV": -2.01, "lower_mark_eV": -3.4, "upper_mark_eV": -1.0}, "F 2p": {"electrons_per_atom": 5.6, "centre_eV": -0.96, "lower_mark_eV": -3.2, "upper_mark_eV": -0.2}}, "shares_within_0.3_eV_of_the_valence_band_top_percent": {"F 2p": 97, "the rest": 3}, "shares_within_0.3_eV_of_the_conduction_band_bottom_percent": {"In 5s": 76, "F 2p": 7, "In 5p": 4, "the rest": 14}, "shares_of_the_highest_filled_state_percent": {"F 2p": 91, "the rest": 9}, "shares_of_the_lowest_empty_state_percent": {"In 5s": 81, "F 2p": 5, "the rest": 14}}, "ground_state": {"method": "r²SCAN", "program": "our DFT code", "energy_above_hull_meV_per_atom": 7, "magnetic_order": "none"}, "notes_on_the_results": {"notes": ["The remaining notes are on the crystal's structure and ground state.", "The crystal lies 7 meV per atom above another structure of this formula, a measured one (COD 1535574) in space group R-3c."]}, "run_times": {"this_property": ["Our DFT code, r²SCAN single point with density of states (16 atoms, 5×5×5 k-mesh, 10×10×10 k-mesh for the density of states): 21 s on 16 vCPUs (AMD EPYC)."]}}